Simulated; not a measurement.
{"formula": "TiS3", "space_group": "P2_1/m", "property": "surface energy and band edges", "of": {"face": "(1 0 -1)", "termination": "half a plane of S, with Ti at 1.53 Å, half a plane of S at 1.87 Å and S at 2.24 Å beneath it as cut"}, "method": {"name": "r²SCAN+rVV10 on a slab, with HSE06 for the band edges that are marked so", "program": "dft", "known_error": "In our tests on ten faces, ionisation energies were on average 0.4 eV off in HSE06 and 0.8 in r²SCAN, and up to 1.1 and 1.7 too low (MgO), and seven faces' affinities 0.3 and 0.4 eV off on average, and up to 0.9 and 1.2; the surface energy is untested."}, "notes": ["Layers, chains or molecules can stay where the learned potential left them, with forces under the limit, so the outer atoms' moves are unsure.", "The cut isn't flat, but goes round some atoms.", "The cut breaks 6.2 Ti–S (2.65 Å) bonds per nm², for the two new faces together.", "The slab is bare and stoichiometric. A learned potential (PET-OMat) chose its cut and starting positions, from which r²SCAN+rVV10 relaxed it, with its middle held. A reconstruction may have been missed."], "caution": "The crystal's structure or ground state is in some doubt; see the notes after the results.", "structure": {"cell": {"a": 4.996, "b": 3.402, "c": 8.818, "beta": 97.44}, "sites": [["Ti", "2e", 0.2155, 0.25, 0.3476], ["S", "2e", 0.0293, 0.25, 0.822], ["S", "2e", 0.6227, 0.25, 0.8254], ["S", "2e", 0.7381, 0.25, 0.4498]], "relaxed_in": "r²SCAN+rVV10", "starting_structure": "a measured one from the Crystallography Open Database", "slab": {"atoms": 40, "thickness_A": 22.9, "surface_cell": {"a": 3.4, "b": 9.56, "gamma": 90.0}}}, "values": {"surface_energy_J_per_m2": 0.38, "ionisation_energy_eV": 5.37, "electron_affinity_eV": 4.88, "ionisation_energy_hse06_eV": 5.61, "electron_affinity_hse06_eV": 4.53, "gap_at_face_eV": 0.48, "tensile_surface_stress_averaged_over_directions_N_per_m": 0.2, "outer_atoms_move_out_from_slab_middle_A": {"S": -0.04}}, "ground_state": {"method": "r²SCAN+rVV10", "program": "dft", "energy_above_hull_meV_per_atom": 0, "magnetic_order": "none"}, "notes_on_the_results": {"notes": ["Another cut of this face gives 0.32 J/m².", "The remaining notes are on the crystal's structure and ground state.", "Learned potentials relaxed some other structures of this formula and put them higher, and DFT didn't calculate them, so one may still be lower.", "In r²SCAN+rVV10, a gap as narrow as this crystal's is often half the real one, or less."]}, "run_times": {"this_property": ["The learned potential PET-OMat, first guess at the structure, which DFT may not use (8 atoms): 9 s on 4 vCPUs (Intel Xeon).", "The learned potential PET-OMat, screening and relaxations of candidate slabs, 3 runs (at most 128 atoms): from 49 s (1 face) to 2.7 min (13 faces) on 16 vCPUs, summing to 4.7 min.", "r²SCAN+rVV10 relaxation in a fixed cell, 8 runs (cell with vacuum): from 18 s (16 atoms, 35 k-points, 3 steps) to 2.5 min (24 atoms, 21 k-points, 5 steps) on 16 vCPUs, summing to 11 min.", "r²SCAN+rVV10 single point, 8 runs (cell with vacuum): from 9 s (16 atoms, 54 k-points) to 38 s (40 atoms, 36 k-points) on 16 vCPUs (AMD EPYC), summing to 3.1 min.", "r²SCAN+rVV10 single point, 7 runs: from 13 s (8 atoms, 216 k-points) to 65 s (24 atoms, 10 k-points, cell with vacuum) on 4 vCPUs, summing to 4.3 min.", "r²SCAN+rVV10 single point with band energies, 4 runs (cell with vacuum): from 34 s (24 atoms, 54 k-points, bands at 37 k-points) to 1.7 min (40 atoms, 27 k-points, bands at 23 k-points) on 16 vCPUs (AMD EPYC), summing to 4.0 min.", "r²SCAN+rVV10 single point with band energies, 2 runs (8 atoms, bands at 1 k-point): 9 s (120 k-points) and 11 s (150 k-points) on 4 vCPUs (AMD EPYC).", "HSE06 single point with band energies (8 atoms, 120 k-points, bands at 2 k-points): 42 s on 16 vCPUs (AMD EPYC).", "HSE06 single point, 4 runs (cell with vacuum): from 87 s (16 atoms, 20 k-points) to 5.9 min (24 atoms, 10 k-points) on 16 vCPUs, summing to 12 min.", "Together these used 9.9 vCPU-hours.", "These runs were for 4 cuts of its faces together."]}}